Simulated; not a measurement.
{"formula": "Cu3SbSe4", "space_group": "I-42m", "property": "Seebeck coefficient against doping and temperature", "of": {"carriers": "holes"}, "method": {"name": "Boltzmann equation at a constant relaxation time, on HSE06's bands with spin–orbit coupling, as our own script fitted them to its levels and r²SCAN's", "program": "The DFT code and BoltzTraP2 26.3.1", "known_error": "In our tests on five undoped semimetals at 300 K, it had the wrong sign in two, and missed the measured coefficients by 8 to 79 μV/K, while it gave another, Fe₂VAl, a false gap of about 1 eV. Our only test on a doped crystal whose bands overlap by over 0.1 eV in r²SCAN was Cu₃SbSe₄, which is really a semiconductor, and there it missed measured coefficients by up to 370 μV/K."}, "notes": ["BoltzTraP2 interpolated the bands from 435 k-points that symmetry leaves distinct, and misses further points near the edges by about 2 meV.", "Each mass is that of one parabolic band with as many holes and the same conductivity or Seebeck coefficient. Those are of the holes alone, and count the undoped crystal's own among them.", "The values without an axis are for grains of all orientations side by side.", "While one sign of carrier conducts, the coefficient depends on how the relaxation time changes with energy, and not on its length. The second set of values has scattering in proportion to the density of states, which in doped crystals missed measurements by more, nearly always falling short, and sometimes had the wrong sign. Among undoped semimetals it had the measured sign in CoSi, NbP, NbAs and TaAs, but on r²SCAN's bands not in Fe₂VAl.", "Doping only moves the Fermi level in the static crystal's bands, which is crude at 10²¹ per cm³. Phonon drag and polarons are left out, and whether the crystal can be so doped or so heated isn't calculated.", "The remaining notes are on the crystal's structure and ground state.", "r²SCAN puts Cu's and Ag's filled d levels too high, so such a compound's gap is typically 0.6 to 1.1 eV too narrow, and can close."], "caution": "Some of these results are doubtful; see the notes after them.", "structure": {"cell": {"a": 5.664, "c": 11.286}, "sites": [["Cu", "2a", 0, 0, 0], ["Cu", "4d", 0, 0.5, 0.25], ["Sb", "2b", 0, 0, 0.5], ["Se", "8i", 0.2343, 0.2343, 0.1337]], "relaxed_in": "r²SCAN", "starting_structure": "a measured one from the Crystallography Open Database"}, "values": {"net_doping_per_cm3": [1e+18, 1e+19, 1e+20, 1e+21], "seebeck_coefficient_microvolt_per_K": {"300 K": [-9, -4, 48, 47], "600 K": [3, 8, 60, 85], "900 K": [16, 21, 61, 113]}, "seebeck_coefficient_with_scattering_by_density_of_states_microvolt_per_K": {"300 K": [-41, -38, 15, 26], "600 K": [-32, -31, -13, 35], "900 K": [-21, -21, -14, 36]}, "seebeck_coefficient_by_axis_microvolt_per_K": {"a": {"300 K": [-17, -12, 43, 47], "600 K": [-14, -8, 48, 84], "900 K": [-7, -3, 41, 112]}, "c": {"300 K": [14, 19, 60, 49], "600 K": [47, 52, 90, 85], "900 K": [84, 88, 114, 114]}}, "conductivity_over_relaxation_time_1e18_per_ohm_m_s": {"300 K": [7.1, 7.0, 8.1, 46], "600 K": [10, 10, 11, 46], "900 K": [14, 14, 15, 46]}, "conductivity_over_relaxation_time_by_axis_1e18_per_ohm_m_s": {"a": {"300 K": [7.7, 7.6, 8.3, 46], "600 K": [11, 11, 11, 46], "900 K": [16, 16, 16, 46]}, "c": {"300 K": [5.8, 5.9, 7.6, 47], "600 K": [7.9, 8.0, 9.8, 46], "900 K": [11, 11, 13, 46]}}, "undoped_seebeck_coefficient_microvolt_per_K": {"300 K": -9, "600 K": 2, "900 K": 16}, "undoped_seebeck_coefficient_with_scattering_by_density_of_states_microvolt_per_K": {"300 K": -42, "600 K": -32, "900 K": -21}, "undoped_seebeck_coefficient_by_axis_microvolt_per_K": {"a": {"300 K": -18, "600 K": -14, "900 K": -7}, "c": {"300 K": 13, "600 K": 47, "900 K": 84}}, "undoped_conductivity_over_relaxation_time_1e18_per_ohm_m_s": {"300 K": 7.1, "600 K": 10, "900 K": 14}, "undoped_conductivity_over_relaxation_time_by_axis_1e18_per_ohm_m_s": {"a": {"300 K": 7.8, "600 K": 11, "900 K": 16}, "c": {"300 K": 5.8, "600 K": 7.9, "900 K": 11}}, "undoped_carriers_of_each_sign_per_cm3": {"300 K": 4.8e+19, "600 K": 7.5e+19, "900 K": 1.2e+20}, "fermi_level_below_the_valence_band_top_eV": {"300 K": [0.06, 0.07, 0.11, 0.34], "600 K": [0.05, 0.06, 0.1, 0.33], "900 K": [0.04, 0.05, 0.08, 0.31]}, "conductivity_mass_in_electron_masses": {"300 K": [0.55, 0.55, 0.51, 0.61], "600 K": [0.53, 0.53, 0.53, 0.61], "900 K": [0.56, 0.56, 0.57, 0.62]}, "seebeck_mass_in_electron_masses": {"300 K": [0.86, 0.87, 0.93, 1.6], "600 K": [0.98, 0.99, 1.0, 1.5], "900 K": [1.2, 1.2, 1.2, 1.5]}, "highest_power_factor_over_relaxation_time_1e10_W_per_m_K2_s": {"300 K": 10, "600 K": 33, "900 K": 59}, "doping_at_that_power_factor_per_cm3": {"300 K": 1e+21, "600 K": 1e+21, "900 K": 1e+21}, "seebeck_coefficient_at_that_power_factor_microvolt_per_K": {"300 K": 47, "600 K": 85, "900 K": 113}, "with_a_coefficient_of_at_least_100_microvolt_per_K": {"highest_power_factor_over_relaxation_time_1e10_W_per_m_K2_s": {"600 K": 26}, "doping_at_that_power_factor_per_cm3": {"600 K": 5e+20}, "seebeck_coefficient_at_that_power_factor_microvolt_per_K": {"600 K": 100}}, "overlap_of_these_bands_eV": 0.13}, "ground_state": {"method": "r²SCAN", "program": "dft", "energy_above_hull_meV_per_atom": 0, "magnetic_order": "none"}, "notes_on_the_results": {"notes": ["The bands are r²SCAN's, corrected by a fit to HSE06's own levels at 60 k-points. Near the edges the fit misses a point that is left out of it by about 18 meV, on average.", "The bands have an overlap of 0.13 eV, against an overlap of 0.51 eV in r²SCAN with spin–orbit coupling. A narrow gap or an overlap can change much with the method, and these results with it. HSE06 was made self-consistent on a thin k-mesh, which can widen a narrow gap by about 0.05 eV.", "Within 0.3 eV of their top, the valence bands have maxima at Γ (one valley) and at Γ (one valley, 0.20 eV lower). Near the conduction band's bottom the fit misses one of HSE06's own levels by 39 meV.", "If the real crystal has a gap, even HSE06 may leave it too narrow or closed, since the structure was relaxed without one, which can move the bonds that set it.", "The undoped crystal's own electrons and holes change the coefficient by 10 μV/K or more up to 10²⁰ per cm³ at 300 K, up to 10²⁰ at 600 K and up to 10²⁰ at 900 K, and the second set's often at heavier doping and lower temperature too. Those values, of which some even have their sign reversed, hang on the overlap, and on giving electrons and holes the same relaxation time.", "The undoped values hang on the overlap, and the coefficient above all on the assumption that electrons and holes have the same relaxation time. At 600 and 900 K the two sets disagree even in its sign, so the bands alone don't settle it.", "The highest power factor is sought among the dopings of 10¹⁷ to 10²¹ per cm³ that give the coefficient the carriers' own sign, and leave the Fermi level within 0.5 eV of the overlap. At 300, 600 and 900 K it is still rising at one of those limits. At 300 and 600 K its coefficient is under 100 μV/K in size, so the carriers' own conduction of heat would leave a poor thermoelectric.", "The remaining notes are on the crystal's structure and ground state.", "Learned potentials relaxed some other structures of this formula and put them higher, and DFT didn't calculate them, so one may still be lower."]}, "run_times": {"this_property": ["r²SCAN+SOC single point with band energies, 14 runs (8 atoms, 288 k-points): from 40 s (bands at 4 k-points) to 2.5 min (bands at 79 k-points) on 16 vCPUs, summing to 16 min.", "Gaussian-process model of a hybrid's correction to the bands, 5 runs: 2 to 4 s each on 4 vCPUs (AMD EPYC), summing to 14 s.", "HSE06+SOC single point with band energies, 4 runs (8 atoms, 3×3×3 k-mesh, light settings): from 4.7 min to 13 min (both of those: bands at 12 k-points) on 16 vCPUs, summing to 34 min.", "BoltzTraP2, band interpolation and Boltzmann transport (8 atoms, 12 bands, 435 irreducible k-points): 15 s on 4 vCPUs (AMD EPYC).", "BoltzTraP2, band interpolation and search for valleys (8 atoms, 12 bands, 435 irreducible k-points): 13 s on 4 vCPUs (AMD EPYC).", "Together these used 13 vCPU-hours."]}}